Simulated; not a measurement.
{"material": "HfO2 with Al on 3.12% of the cation sites and V on 3.12% of the cation sites, stress-free", "series": ["HfO2 with 1 Al on cation sites and 1 X on cation sites, in a cell of 32 formula units, stress-free: the element X changes", "Fluorite oxides with 1 Al on cation sites and 1 V on cation sites, in a cell of 32 formula units, stress-free: the host changes", "HfO2 with 1 X on cation sites and 1 V on cation sites, in a cell of 32 formula units, stress-free: the element X changes", "HfO2 with n Al on cation sites and n V on cation sites, in a cell of 32 formula units, stress-free: the number n changes"], "method": "Plane-wave PAW DFT in our DFT code, with static nuclei, in a neutral periodic cell of 32 formula units, Hf30AlVO64. Structures were searched with the learned potential PET-MAD, which also proposed the steps, and relaxed on r²SCAN+rVV10's forces at the k-point (¼, ¼, ¼). Values in r²SCAN, PBEsol and LDA are each relaxed again in that functional, on its own lattice, and HSE06's are single points on the r²SCAN+rVV10 structures. Energies, gaps and charges are taken on four k-points that include Γ, after a search for lower electronic states, which also tries spin in the main method, and in the others if the gap is narrow. A gap is between the last filled and the first empty level there, a defect's included. The smooth cutoff is centred at 570 eV, or 510 eV in HSE06. The cell's edges are free and its angles held, but for the monoclinic phase's own. The polar phase's long axis is a, its polar and spacer layers alternate along b, and its polar axis is c. Space groups are those of the pure oxides. Each phase was tested for a plateau by relaxing its atoms further, towards 0.001 eV/Å, and then its cell if they moved, and any fall of over 0.5 meV per formula unit was kept. The cations are in one fixed quasi-random arrangement. Coordinations are Hoppe's effective ones, with their weighted bond lengths. The search for the tetragonal phase leans against forms in which Hf and Zr lose their eighth bond, and of two searches for a sevenfold phase, one that keeps it whole is preferred to one that half collapses. Two cells' levels are lined up by the mean electrostatic potential at their O atoms. There is no vibrational, surface or interface energy.", "known_errors": ["The checks against measurements give mean differences, for r²SCAN+rVV10 unless another method is named. Our marks were set beforehand. A value's is in brackets, and changes between compositions or stresses have to be within 50% of their size, with 80% going the right way.", "The polar phase's lattice constants, against measured ones of HfO2 with Ce, Y or Zr and of ZrO2: 0.6% off on 16 values (mark 1%). This met our marks.", "The HSE06 gap, against a film of Hf0.5Zr0.5O2: 6% too high on 1 value (mark 10%). This met our marks.", "The tetragonal phase's energy over the monoclinic's at 0 K, against the heats of that change in hot HfO2 and ZrO2: 28% too high on 2 values (mark 30%); the change is 98% off. This missed our marks.", "Whether the dopants with which one lab found a high remanent polarisation (Y, La, Sr, Ba, Nd, Sm and Er) favour polar over monoclinic HfO2, at 6.25%, more than those with a low one (Al, Ga, In, Mg, Co and Ni): 42 of 42 pairs go the right way. This met our marks. The order within either group wasn't tested.", "Which way HfO2's phases move with more Y, Sr, Ba, Mg or Ce, against experiment: 5 of 6 go the right way. This met our marks. The wrong one is Mg's.", "Other dopants weren't checked, nor the effects of vacancies or strain.", "VASP's r²SCAN+rVV10 differs by 6% on 23 energies (of 36 meV per formula unit on average).", "In undoped crystals, on 33 energies (of 47 meV per formula unit on average), the differences from the RPA are 6% for r²SCAN+rVV10, 33% for r²SCAN, 13% for PBEsol, 35% for LDA and 50% for HSE06.", "A doped cell's stress-free phases are searched twice, the second time harder. So a lower form may remain.", "Another quasi-random arrangement of the dopants changed 84 energies between phases by 24% on average, and 28 meV per formula unit at most."], "doubts": ["Some of these results are doubtful; see the notes after them."], "energy_over_the_polar_phase_meV_per_formula_unit": {"monoclinic (P2₁/c)": {"r²SCAN+rVV10": -46.4, "r²SCAN": -61.8, "PBEsol": -61.5, "LDA": -53.7, "HSE06": -69.5, "methods_agree_on_the_sign": "yes"}, "antipolar orthorhombic (Pbca)": {"r²SCAN+rVV10": -10.6, "r²SCAN": -2.5, "PBEsol": -9.1, "LDA": -15.3, "HSE06": 4.0, "methods_agree_on_the_sign": "no"}, "tetragonal (P4₂/nmc)": {"r²SCAN+rVV10": 26.8, "r²SCAN": 27.4, "PBEsol": 26.3, "LDA": 23.5, "HSE06": 21.0, "methods_agree_on_the_sign": "yes"}, "non-polar orthorhombic (Pbcn)": {"r²SCAN+rVV10": 30.0, "r²SCAN": -8.2, "PBEsol": 30.2, "LDA": 82.0, "HSE06": -29.0, "methods_agree_on_the_sign": "no"}}, "lowest_of_these": {"r²SCAN+rVV10": "monoclinic", "r²SCAN": "monoclinic", "PBEsol": "monoclinic", "LDA": "monoclinic", "HSE06": "monoclinic"}, "r²SCAN+rVV10_over_the_polar_phase_in_two_other_quasi_random_arrangements_searched_once_meV_per_formula_unit": [{"monoclinic": -49.1, "antipolar": -15.8, "tetragonal": 27.3, "Pbcn": 24.1}, {"monoclinic": -39.8, "antipolar": -2.8, "tetragonal": 28.3, "Pbcn": 33.2}], "changes": {"from": "HfO2, stress-free", "the monoclinic (P2₁/c) phase's energy over the polar phase's, in meV per formula unit": {"r²SCAN+rVV10": -2.2, "r²SCAN": -0.1, "PBEsol": -0.7, "LDA": -4.1, "HSE06": -0.2, "methods_agree_on_the_sign": "too close to tell"}, "the antipolar orthorhombic (Pbca) phase's energy over the polar phase's, in meV per formula unit": {"r²SCAN+rVV10": 9.2, "r²SCAN": 13.5, "PBEsol": 7.6, "LDA": 3.3, "HSE06": 17.4, "methods_agree_on_the_sign": "yes"}, "the tetragonal (P4₂/nmc) phase's energy over the polar phase's, in meV per formula unit": {"r²SCAN+rVV10": -54.5, "r²SCAN": -55.3, "PBEsol": -49.0, "LDA": -44.8, "HSE06": -56.2, "methods_agree_on_the_sign": "yes"}, "the non-polar orthorhombic (Pbcn) phase's energy over the polar phase's, in meV per formula unit": {"r²SCAN+rVV10": -35.9, "r²SCAN": -28.6, "PBEsol": -32.4, "LDA": -41.0, "HSE06": -24.9, "methods_agree_on_the_sign": "yes"}, "the polar phase's gap, in eV": {"r²SCAN+rVV10": -3.1, "r²SCAN": -3.01, "PBEsol": -2.75, "LDA": -2.81, "HSE06": -3.11, "methods_agree_on_the_sign": "yes"}, "the polar phase's last filled and first empty levels, in eV": {"HSE06": [0.13, -2.98]}}, "phases": {"polar orthorhombic (Pca2₁)": {"search": "PET-MAD relaxed 51 starts, of which 51 kept this phase, and r²SCAN+rVV10 refined 2.", "r²SCAN+rVV10": {"a_b_c_A": [5.246, 4.997, 5.032], "volume_per_cation_site_A3": 32.98, "by_element": {"Al": {"coordination": 5.2, "bond_A": 1.949, "bader_charge_e": 2.6}, "Hf": {"coordination": 6.6, "bond_A": 2.123, "bader_charge_e": 2.73}, "V": {"coordination": 4.9, "bond_A": 1.851, "bader_charge_e": 2.36}, "O": {"coordination": 3.3, "bond_A": 2.103, "bader_charge_e": -1.36}}, "mean_anion_shifts_from_fluorite_A": {"tetragonal_along_a": 0.375, "polar_along_c": 0.255, "antipolar_along_c": 0.275}, "rms_shift_from_the_pure_phase_A": 0.12}, "r²SCAN": {"a_b_c_A": [5.269, 5.01, 5.047]}, "PBEsol": {"a_b_c_A": [5.241, 4.998, 5.03]}, "LDA": {"a_b_c_A": [5.188, 4.957, 4.985]}, "gap_eV": {"r²SCAN+rVV10": 1.88, "r²SCAN": 1.97, "PBEsol": 1.63, "LDA": 1.56, "HSE06": 3.03}}, "monoclinic (P2₁/c)": {"search": "PET-MAD relaxed 51 starts, of which 51 kept this phase, and r²SCAN+rVV10 refined 2.", "r²SCAN+rVV10": {"a_b_c_A": [5.284, 5.08, 5.133], "angles_deg": [90.0, 90.0, 99.0], "volume_per_cation_site_A3": 34.03, "by_element": {"Al": {"coordination": 5.6, "bond_A": 1.955, "bader_charge_e": 2.6}, "Hf": {"coordination": 6.6, "bond_A": 2.12, "bader_charge_e": 2.72}, "V": {"coordination": 4.3, "bond_A": 1.828, "bader_charge_e": 2.36}, "O": {"coordination": 3.3, "bond_A": 2.101, "bader_charge_e": -1.35}}}, "r²SCAN": {"a_b_c_A": [5.314, 5.101, 5.132], "angles_deg": [90.0, 90.0, 99.1]}, "PBEsol": {"a_b_c_A": [5.276, 5.08, 5.139], "angles_deg": [90.0, 90.0, 99.3]}, "LDA": {"a_b_c_A": [5.211, 5.03, 5.109], "angles_deg": [90.0, 90.0, 99.4]}, "gap_eV": {"r²SCAN+rVV10": 1.91, "r²SCAN": 1.97, "PBEsol": 1.63, "LDA": 1.6, "HSE06": 3.02}, "last_filled_and_first_empty_levels'_shifts_from_the_polar_phase_eV": {"HSE06": [0.05, 0.04]}}, "antipolar orthorhombic (Pbca)": {"search": "PET-MAD relaxed 51 starts, of which 51 kept this phase, and r²SCAN+rVV10 refined 2.", "r²SCAN+rVV10": {"a_b_c_A": [5.193, 4.973, 5.031], "volume_per_cation_site_A3": 32.48, "by_element": {"Al": {"coordination": 5.5, "bond_A": 1.974, "bader_charge_e": 2.6}, "Hf": {"coordination": 6.8, "bond_A": 2.13, "bader_charge_e": 2.73}, "V": {"coordination": 5.3, "bond_A": 1.918, "bader_charge_e": 2.33}, "O": {"coordination": 3.4, "bond_A": 2.112, "bader_charge_e": -1.36}}}, "r²SCAN": {"a_b_c_A": [5.203, 4.988, 5.047]}, "PBEsol": {"a_b_c_A": [5.192, 4.973, 5.03]}, "LDA": {"a_b_c_A": [5.151, 4.931, 4.985]}, "gap_eV": {"r²SCAN+rVV10": 1.98, "r²SCAN": 1.97, "PBEsol": 1.77, "LDA": 1.78, "HSE06": 3.1}, "last_filled_and_first_empty_levels'_shifts_from_the_polar_phase_eV": {"HSE06": [-0.12, -0.05]}}, "tetragonal (P4₂/nmc)": {"search": "PET-MAD relaxed 75 starts, of which 75 kept this phase, and r²SCAN+rVV10 refined 4.", "r²SCAN+rVV10": {"a_b_c_A": [5.18, 5.042, 5.043], "volume_per_cation_site_A3": 32.93, "by_element": {"Al": {"coordination": 4.3, "bond_A": 1.855, "bader_charge_e": 2.59}, "Hf": {"coordination": 6.5, "bond_A": 2.127, "bader_charge_e": 2.74}, "V": {"coordination": 4.0, "bond_A": 1.742, "bader_charge_e": 2.33}, "O": {"coordination": 3.1, "bond_A": 2.092, "bader_charge_e": -1.36}}, "rms_shift_from_the_pure_phase_A": 0.26, "share_of_Hf_and_Zr_with_eight_bonds_of_those_that_vacancies_allow": 0.63}, "r²SCAN": {"a_b_c_A": [5.204, 5.054, 5.053]}, "PBEsol": {"a_b_c_A": [5.173, 5.042, 5.043]}, "LDA": {"a_b_c_A": [5.114, 5.0, 5.003]}, "gap_eV": {"r²SCAN+rVV10": 2.53, "r²SCAN": 2.53, "PBEsol": 2.25, "LDA": 2.22, "HSE06": 3.7}, "last_filled_and_first_empty_levels'_shifts_from_the_polar_phase_eV": {"HSE06": [-0.11, 0.55]}}, "non-polar orthorhombic (Pbcn)": {"search": "PET-MAD relaxed 51 starts, of which 51 kept this phase, and r²SCAN+rVV10 refined 2.", "r²SCAN+rVV10": {"a_b_c_A": [5.681, 4.879, 5.166], "volume_per_cation_site_A3": 35.8, "by_element": {"Al": {"coordination": 5.9, "bond_A": 1.952, "bader_charge_e": 2.6}, "Hf": {"coordination": 5.8, "bond_A": 2.078, "bader_charge_e": 2.74}, "V": {"coordination": 5.0, "bond_A": 1.849, "bader_charge_e": 2.39}, "O": {"coordination": 2.8, "bond_A": 2.059, "bader_charge_e": -1.36}}}, "r²SCAN": {"a_b_c_A": [5.713, 4.879, 5.187]}, "PBEsol": {"a_b_c_A": [5.686, 4.881, 5.164]}, "LDA": {"a_b_c_A": [5.607, 4.861, 5.109]}, "gap_eV": {"r²SCAN+rVV10": 2.35, "r²SCAN": 2.36, "PBEsol": 2.13, "LDA": 2.14, "HSE06": 3.49}, "last_filled_and_first_empty_levels'_shifts_from_the_polar_phase_eV": {"HSE06": [-0.3, 0.15]}}}, "r²SCAN+rVV10_structure_of_the_polar_phase": {"cell_A": [[10.492, 0.0, 0.0], [0.0, 9.995, 0.0], [0.0, 0.0, 10.063]], "fractional_positions": {"Al": "0.0292 0.9949 0.0113", "Hf": "0.0169 0.0103 0.4993; 0.9842 0.2352 0.2431; 0.9829 0.2383 0.7537; 0.0195 0.5099 0.0041; 0.0076 0.5092 0.5046; 0.9875 0.7455 0.2539; 0.9833 0.7488 0.7569; 0.2346 0.0107 0.2482; 0.2287 0.0027 0.7561; 0.2594 0.2396 0.9936; 0.2671 0.2363 0.5024; 0.2311 0.5100 0.7481; 0.2707 0.7409 0.0014; 0.2613 0.7379 0.4939; 0.5121 0.0110 0.9995; 0.5151 0.0067 0.4975; 0.4915 0.2451 0.2533; 0.4818 0.2443 0.7488; 0.5192 0.5121 0.9942; 0.5168 0.5064 0.4980; 0.4870 0.7431 0.2457; 0.4808 0.7417 0.7436; 0.7376 0.0098 0.2433; 0.7304 0.0116 0.7488; 0.7671 0.2422 0.9967; 0.7690 0.2422 0.4979; 0.7372 0.5095 0.2481; 0.7355 0.5126 0.7497; 0.7711 0.7510 0.0000; 0.7641 0.7451 0.5006", "V": "0.2196 0.4957 0.2637", "O": "0.1398 0.1509 0.1303; 0.1175 0.1477 0.3780; 0.1350 0.1443 0.6300; 0.1030 0.1345 0.8848; 0.0691 0.4131 0.1884; 0.1838 0.4123 0.4196; 0.0671 0.4080 0.6759; 0.1810 0.4083 0.9255; 0.1543 0.6306 0.1393; 0.1083 0.6408 0.3805; 0.1318 0.6462 0.6281; 0.1159 0.6478 0.8827; 0.0697 0.9092 0.1734; 0.1808 0.9079 0.4228; 0.0653 0.9103 0.6756; 0.1800 0.9102 0.9352; 0.3857 0.1250 0.1248; 0.3673 0.1045 0.3738; 0.3834 0.1062 0.6235; 0.3585 0.1098 0.8732; 0.3098 0.3745 0.1902; 0.4321 0.3381 0.4312; 0.3153 0.3429 0.6765; 0.4290 0.3436 0.9305; 0.4046 0.6259 0.1080; 0.3488 0.6006 0.3534; 0.3808 0.6047 0.6131; 0.3656 0.6068 0.8663; 0.3230 0.8509 0.1734; 0.4309 0.8351 0.4288; 0.3124 0.8391 0.6751; 0.4294 0.8474 0.9186; 0.6378 0.1469 0.1237; 0.6175 0.1447 0.3722; 0.6328 0.1476 0.6224; 0.6054 0.1448 0.8744; 0.5663 0.4119 0.1767; 0.6815 0.4074 0.4250; 0.5662 0.4130 0.6788; 0.6851 0.4109 0.9249; 0.6462 0.6444 0.1228; 0.6113 0.6421 0.3725; 0.6327 0.6447 0.6216; 0.6162 0.6505 0.8714; 0.5679 0.9127 0.1762; 0.6823 0.9111 0.4252; 0.5644 0.9100 0.6746; 0.6806 0.9151 0.9306; 0.8957 0.0988 0.1081; 0.8684 0.1059 0.3670; 0.8842 0.1065 0.6186; 0.8486 0.1248 0.8592; 0.8209 0.3395 0.1773; 0.9346 0.3407 0.4250; 0.8190 0.3470 0.6721; 0.9348 0.3471 0.9298; 0.8946 0.6099 0.1283; 0.8607 0.6074 0.3778; 0.8835 0.6110 0.6282; 0.8670 0.6123 0.8784; 0.8182 0.8393 0.1835; 0.9323 0.8424 0.4304; 0.8147 0.8422 0.6812; 0.9351 0.8587 0.9317"}}, "notes_on_the_results": {"doubts": ["The cell that is listed as tetragonal is so only on average. It has distorted with the cell's own period, and only 63% of the Hf and Zr that could have eight bonds keep them. An undistorted tetragonal phase would lie higher."]}, "run_times": ["one phase's search with PET-MAD, and its r²SCAN+rVV10 relaxations in our DFT code, 20 runs (96 atoms): 144 to 1,500 s each on 8 vCPUs (AMD EPYC, AMD EPYC 9755, Intel Xeon, Intel Xeon 6975P-C).", "tighter r²SCAN+rVV10 relaxations of the phases in our DFT code, 15 runs (96 atoms): 71 to 198 s each on 8 vCPUs (AMD EPYC 9755).", "r²SCAN+rVV10 single points in our DFT code, with a search for lower electronic states and Bader charges (96 atoms): 2,919 s on 8 vCPUs (AMD EPYC 9755).", "the phases, bands and saddle relaxed again in r²SCAN, in our DFT code, with steps from PET-MAD (96 atoms): 2,517 s on 8 vCPUs (AMD EPYC 9755).", "tighter r²SCAN relaxations of the phases in our DFT code (96 atoms): 347 s on 8 vCPUs (AMD EPYC 9755).", "r²SCAN single points in our DFT code, with a search for lower electronic states (96 atoms): 1,017 s on 8 vCPUs (AMD EPYC 9755).", "the phases, bands and saddle relaxed again in PBEsol, in our DFT code, with steps from PET-MAD (96 atoms): 1,513 s on 8 vCPUs (AMD EPYC 9755).", "tighter PBEsol relaxations of the phases in our DFT code (96 atoms): 396 s on 8 vCPUs (AMD EPYC 9755).", "PBEsol single points in our DFT code, with a search for lower electronic states (96 atoms): 335 s on 8 vCPUs (AMD EPYC 9755).", "the phases, bands and saddle relaxed again in LDA, in our DFT code, with steps from PET-MAD (96 atoms): 2,207 s on 8 vCPUs (AMD EPYC 9755).", "tighter LDA relaxations of the phases in our DFT code (96 atoms): 273 s on 8 vCPUs (AMD EPYC 9755).", "LDA single points in our DFT code, with a search for lower electronic states (96 atoms): 241 s on 8 vCPUs (AMD EPYC 9755).", "HSE06 single points in our DFT code, with a search for lower electronic states, 2 runs (96 atoms): 84 to 92 s each on one H100.", "r²SCAN+rVV10 single points in our DFT code, with a search for lower electronic states, 2 runs (96 atoms): 360 to 372 s each on 8 vCPUs (AMD EPYC 9755, Intel Xeon 6975P-C)."]}